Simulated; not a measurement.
{"formula": "SrAu2S4", "space_group": "I4_1/a", "property": "relaxed structure and formation energy", "method": {"name": "r²SCAN", "program": "our DFT code", "known_error": "On compounds other than oxides and halides in our tests, it missed measured formation enthalpies by 0.06 eV per atom and volumes by 1.6% on average. Its competing phases and elements may have used any of our builds. Put on one zero, their energies agreed within 0.13 meV per atom in nine of ten, but about one magnetic run in fifty ended in another state."}, "notes": ["A learned potential took the relaxation's first steps, and DFT finished it. No distortion of lower symmetry was looked for, except any that an order of spins or orbitals brings, so the crystal may be unstable against one.", "The values with spin–orbit coupling rest on a further run, with no atom moved. All the others leave it out. In our tests on six compounds, our DFT code and VASP differed by 0.01 eV per atom on average in the coupling's effect on the formation energy.", "The hull is built from a list of measured and predicted phases of these elements, in the same method. Most of those were relaxed by a learned potential and then loosely by DFT, which in a few left the potential's cell as it was.", "In our tests the cohesive energies of 22 transition metals missed by 0.4 eV per atom on average, and a compound carries its elements' errors in proportion.", "The formation energy is relative to fcc Sr (ferromagnetic in r²SCAN, unlike the real metal; the moments lower that metal by about 8 meV per Sr atom), fcc Au and orthorhombic S₈.", "Our list of phases has no other structure of this formula, so none was compared."], "structure": {"origin_choice": 2, "cell": {"a": 7.261, "c": 12.067}, "sites": [["Sr", "4a", 0, 0.25, 0.125], ["Au", "8d", 0, 0, 0.5], ["S", "16f", 0.1467, 0.0317, 0.3251]], "relaxed_in": "r²SCAN", "before_relaxation": {"source": "a guess, made by putting other elements into another crystal's structure, and relaxing or resizing it with learned potentials", "space_group": "I4_1/a", "origin_choice": 2, "cell": {"a": 7.274, "c": 12.043}, "sites": [["Sr", "4a", 0, 0.25, 0.125], ["Au", "8d", 0, 0, 0.5], ["S", "16f", 0.1465, 0.033, 0.3245]]}}, "values": {"formation_energy_eV_per_atom": -0.787, "energy_above_hull_meV_per_atom": 0, "cohesive_energy_eV_per_atom": 3.71, "band_gap_eV": 0.94, "gap_is_direct": false, "least_direct_gap_eV": 1.04, "density_g_per_cm3": 6.37, "volume_Å3_per_atom": 22.72, "magnetic_order": "none", "formation_energy_with_spin_orbit_eV_per_atom": -0.802, "band_gap_with_spin_orbit_eV": 0.96, "least_direct_gap_with_spin_orbit_eV": 1.06, "dimensions_of_bonding": 3, "is_polar": false, "nearest_neighbours_Å": {"Au–S": 2.36, "Sr–S": 3.08}, "neighbours": {"Sr": "8 S at 3.08 Å [distorted SrS₈ triangular dodecahedron]", "Au": "4 S (2 at 2.36 and 2 at 2.37 Å) [AuS₄ square, angles 86 to 94°]", "S": "2 Au at 2.36 and 2.37 Å (114° apart) and 2 Sr at 3.08 Å"}, "shortest_distances_of_other_pairs_Å": {"Au–Au": 3.63}, "lowest_mixture_of_other_formulas": [{"formula": "AuS", "space_group": "C2/m", "share_of_atoms": 0.571, "formation_energy_eV_per_atom": -0.126, "structure_is_from": "our own calculations"}, {"formula": "SrS", "space_group": "Fm-3m", "share_of_atoms": 0.286, "formation_energy_eV_per_atom": -2.464, "structure_is_from": "the Materials Project"}, {"formula": "S", "share_of_atoms": 0.143}], "energy_above_that_mixture_meV_per_atom": -11}, "notes_on_the_results": {"notes": ["Through its 8 S, Sr shares edges with 4 Sr and 4 Au, and corners with 8 Au. Through its 4 S, Au shares edges with 2 Sr, and corners with 4 Sr and 4 Au (Au–S–Au 114°).", "The relaxed crystal is itself among the listed phases, one built by analogy with a form of SrAu₂O₄.", "No moments survive from a start with parallel spins.", "The band gap is indirect, from a point near k = (0.13, 0.48, 0) to Γ. The least direct gap lies at Γ. Here k is in the reciprocal axes of the conventional cell.", "At its size, the gap in r²SCAN is typically 20 to 40% too narrow, by our tests, and can be under half the real one."]}, "run_times": {"relaxation_and_ground_state": ["The learned potential PET-MAD, first guess at the structure, which DFT may not use (14 atoms): 13 s on 4 vCPUs (AMD EPYC).", "Our DFT code, r²SCAN single point, 4 runs (14 atoms): from 8 s (36 k-points) to 16 s (128 k-points) on 4 vCPUs (AMD EPYC), summing to 48 s.", "Our DFT code, r²SCAN relaxation (14 atoms, 4×4×4 k-mesh, 5 steps): 8 s on 16 vCPUs (AMD EPYC).", "Our DFT code, r²SCAN single point with band energies (14 atoms, 75 k-points, bands at 81 k-points): 13 s on 16 vCPUs (AMD EPYC).", "Our DFT code, r²SCAN single point with band energies (14 atoms, 75 k-points, bands at 13 k-points): 11 s on 4 vCPUs (AMD EPYC).", "Our DFT code, r²SCAN+SOC single point with band energies (14 atoms, 36 k-points, bands at 11 k-points): 12 s on 16 vCPUs (AMD EPYC).", "Together these used 14 vCPU-minutes."]}}